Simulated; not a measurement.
{"formula": "Sc3Ga5O12", "space_group": "Ia-3d", "property": "refractive index and optical absorption", "method": {"name": "r²SCAN by independent particles, moved to HSE06's gap, without excitons, local fields, phonons or spin–orbit coupling", "program": "dft", "known_error": "In our tests on 54 crystals with direct gaps over 1.2 eV, it missed the refractive index measured below the gap by 3% on average, while Abbe numbers were about a quarter too high, and absorption near the edge was often only half the measured."}, "notes": ["The remaining notes are on the crystal's structure and ground state.", "The gap in r²SCAN is typically 20 to 30% too narrow, by our tests."], "structure": {"cell": {"a": 11.95}, "sites": [["Sc", "24c", 0.125, 0, 0.25], ["Ga", "16a", 0, 0, 0], ["Ga", "24d", 0.375, 0, 0.25], ["O", "96h", 0.0242, 0.0596, 0.6519]], "relaxed_in": "r²SCAN", "starting_structure": "a calculated one from the Alexandria database"}, "values": {"refractive_index_at_long_wavelengths": 1.95, "electronic_permittivity": 3.81, "refractive_index_at_589_nm": 1.99, "abbe_number": 41, "onset_of_direct_absorption_at_1_per_μm_eV": 5.65, "onset_above_band_gap_eV": 0.2, "onset_of_direct_absorption_at_10_per_μm_eV": 6.18, "direct_absorption_at_589_nm_per_μm": 0, "efficiency_of_an_ideal_solar_cell_0.5_μm_thick_by_direct_absorption_percent": 0.0}, "ground_state": {"method": "r²SCAN", "program": "dft", "energy_above_hull_meV_per_atom": 51, "magnetic_order": "none"}, "notes_on_the_results": {"notes": ["Every transition is moved up by 1.22 eV, which makes the least direct gap 5.45 eV, as in HSE06. That is also its band gap.", "The transition across r²SCAN's least direct gap, at Γ, is forbidden or nearly so: its Kane energy 2|p|²/m is under 0.01 eV. The first transition at that point whose mean Kane energy is 1 eV or more lies 0.20 eV higher.", "Up to 12 eV, the mean ε₂, smoothed by 0.1 eV, has a peak of 6.3 at 7.7 eV.", "The onsets share the error of HSE06's gap. In our tests on crystals other than halides to which it gave 4 to 6 eV, HSE06 missed 14 measured band gaps by 0.4 eV on average, nearly always too narrow, and 28 edges of absorption by as much, either way."]}, "run_times": {"this_property": ["HSE06 single point with band energies (80 atoms, 2×2×2 k-mesh, bands at 1 k-point): 38 s on 32 vCPUs (AMD EPYC).", "r²SCAN single point with independent-particle optics (80 atoms, 3×3×3 k-mesh, 601 bands, k·p interpolation between the k-points): 93 s on 16 vCPUs (AMD EPYC).", "r²SCAN single point with independent-particle optics (80 atoms, 3×3×3 k-mesh, 1 k-point for the optics, 183 empty bands): 35 s on 16 vCPUs (AMD EPYC).", "Together these used 54 vCPU-minutes."]}}